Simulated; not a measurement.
{"formula": "Rb2KIF6", "space_group": "P-1", "property": "effective masses", "method": {"name": "r²SCAN without spin–orbit coupling or phonons, as the bare bands' conductivity masses, averaged over each edge's carriers at 300 K", "program": "The DFT code and BoltzTraP2 26.3.1"}, "notes": ["A carrier's mass is the harmonic mean over directions.", "The distance to the next band is the least at one k-point, among the states within 0.1 eV of the edge.", "Spin–orbit coupling on its heavy atoms can change the masses markedly.", "Values are capped at 50 mₑ. A heavier mass is only rough, and the interpolation's noise can make it far too light.", "Coordinates of k are in the reciprocal axes of the conventional cell.", "The remaining notes are on the crystal's structure and ground state.", "The gap of a halide in r²SCAN is typically 25 to 35% too narrow, by our tests."], "caution": "Some of these results are doubtful; see the notes after them.", "structure": {"cell": {"a": 5.35, "b": 5.669, "c": 7.261, "alpha": 107.46, "beta": 102.73, "gamma": 94.21}, "sites": [["Rb", "2i", 0.2443, 0.7419, 0.4938], ["K", "1a", 0, 0, 0], ["I", "1e", 0.5, 0.5, 0], ["F", "2i", 0.1502, 0.5546, 0.8554], ["F", "2i", 0.2167, 0.189, 0.385], ["F", "2i", 0.4038, 0.1272, 0.8617]], "relaxed_in": "r²SCAN", "starting_structure": "a calculated one from the Alexandria database"}, "values": {"electron_mass_mₑ": 3.1, "electron_masses_by_direction_mₑ": {"at 8° from a": 1.6, "at 14° from b": 4.3, "at 9° from the normal to the ab plane": 7.9}, "electron_density_of_states_mass_mₑ": 3.2, "effective_density_of_conduction_states_at_300_K_per_cm3": 1.4e+20, "conduction_bottom_at": "zone-boundary point k = (0.5, 0, 0)", "distance_to_the_next_conduction_band_eV": 0.18, "hole_mass_mₑ": 17, "hole_masses_by_direction_mₑ": {"at 6° from a": 8.2, "at 13° from b": 27, "at 13° from the normal to the ab plane": "over 50"}, "hole_density_of_states_mass_mₑ": 20, "effective_density_of_valence_states_at_300_K_per_cm3": 2.2e+21, "valence_top_at": "zone-boundary point k = (0, 0, 0.5)", "distance_to_the_next_valence_band_eV": 0.0}, "ground_state": {"method": "r²SCAN", "program": "dft", "energy_above_hull_meV_per_atom": 70, "magnetic_order": "none"}, "notes_on_the_results": {"notes": ["Holes, whose edge lies at the zone-boundary point k = (0, 0, 0.5): 8.22 mₑ at 6° from a, 27.3 at 13° from b and 73 at 13° from the normal to the ab plane, with a harmonic mean of 17.4. Their density-of-states mass, with all bands and valleys, is 19.6 mₑ. At the edge's own wavevector, the next band lies 0.05 eV lower. Among the states within 0.1 eV of the edge, that vertical distance falls to zero.", "HSE06 puts the valence top at zone-boundary point k = (0.5, −0.5, 0), so the holes' masses may differ from these."], "on_the_method": {"known_error": "We have no test on bands as narrow as its electrons' and holes', whose masses depend strongly on the functional, and whose real carriers often hop as small polarons."}}, "run_times": {"this_property": ["r²SCAN single point with band energies, 4 runs (10 atoms, 48 k-points): from 5 s (bands at 141 k-points) to 16 s (bands at 303 k-points) on 16 vCPUs, summing to 35 s.", "r²SCAN single point with band energies (10 atoms, 48 k-points, bands at 7 k-points): 7 s on 4 vCPUs (AMD EPYC).", "BoltzTraP2, band interpolation and Boltzmann transport (10 atoms, 9 bands, 411 irreducible k-points): 14 s on 4 vCPUs (AMD EPYC).", "Together these used 11 vCPU-minutes."]}}